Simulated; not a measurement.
{"formula": "Ba2YInSe5", "space_group": "Cmc2_1", "property": "an insulator's band gap by Slater's half-occupation idea, a semilocal stand-in for GW", "method": {"name": "the DFT-1/2 method, starting from the crystal as relaxed in r²SCAN+rVV10", "program": "VASP 6.6.1; Quantum ESPRESSO 7.5 for the free atoms' tabulated potentials", "run_in": "PBEsol-1/2", "in_general": "Ferreira, Marques and Teles's method (2008) adds to PBEsol the change in an atom's potential on losing half an electron, cut off to give the widest gap. It is self-consistent, without spin–orbit coupling. Against Tran and Blaha's measured gaps (2017), ours average 0.3 eV too wide for 32 semiconductors (at worst 1.0), and too narrow for five wide-gap oxides (0.5), seven wide-gap halides (1.0), and copper(I) oxide and halides (0.9). Quantum ESPRESSO's atomic code gives that change in the potential, and VASP the levels. Our own scripts trim the change, add it to the PAW data, choose the shells and radii, and find the band edges.", "caveats": ["Its base functional and its rule for d shells were kept here partly because the alternatives overshot measured gaps further, and this crystal may have been among those compared."]}, "values": {"band_gap_in_PBEsol-1/2_in_eV": 2.13, "excess_of_the_least_direct_gap_over_the_band_gap_in_PBEsol-1/2_in_eV": 0}, "structure": {"cell": {"a": 4.27, "b": 18.811, "c": 13.322}, "sites": [["Ba", "4a", 0, 0.1172, 0], ["Ba", "4a", 0, 0.1325, 0.3679], ["Y", "4a", 0, 0.2107, 0.6639], ["In", "4a", 0, 0.4482, 0.2449], ["Se", "4a", 0, 0.05, 0.6314], ["Se", "4a", 0, 0.291, 0.0238], ["Se", "4a", 0, 0.3129, 0.3127], ["Se", "4a", 0, 0.3568, 0.6813], ["Se", "4a", 0, 0.4948, 0.9163]], "relaxed_in": "r²SCAN+rVV10", "starting_structure": "a measured one from the Crystallography Open Database"}, "notes_on_the_results": {"notes": ["Band gap in PBEsol-1/2, by VASP, on the structure that r²SCAN+rVV10 gave: 2.13 eV, direct, at Γ.", "In plain PBEsol, the valence top's projection on the atoms' orbitals is 95% Se p. Half an electron was taken from Se 4p.", "The radius was scanned on a coarser k-mesh, where plain PBEsol gives a gap of 1.09 eV. With Se 4p's potential cut off at 1.66, 1.94 and 2.27 Å, the gap is 1.92, 2.13 and 2.01 eV, so 1.98 Å was taken, at the peak of a curve through those.", "With the correction, the projection is 95% Se p at the valence top, and 51% In s, 27% Se p and 14% Se s at the conduction bottom.", "Band gap in r²SCAN+rVV10 itself, by our DFT code in the ground state: 1.58 eV, direct, at Γ."]}, "run_times": {"this_calculation": ["VASP, PBEsol-1/2 ground state and band-edge search, with the coarser runs that choose the correction (18 atoms, 20 k-points): 8.5 min on 16 vCPUs (Intel Xeon)."]}}